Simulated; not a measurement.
{"series": "On amorphous GaF₃, MCl₄ hands one Cl to one Ga atom, and leaves with one of the surface's halogen atoms", "what_changes": "the central atom M", "about": "These values are gathered from the members' own records, and the series may have further members that aren't given here. A pair of members is compared in the methods that have both. The methods disagree on it if two put it in opposite orders, each by more than any stated margin, and it's otherwise too close to tell if one is within that margin. Signs are counted likewise. A percentage is null where the mean size is within the margin. Agreement between methods doesn't show that they're right.", "quantities": [{"quantity": "the largest rise on the whole way from the reactants to the products, any desorption included, in eV", "methods_and_checks": ["A model of a step in thermal atomic layer etching. Materials and reagents are varied systematically, so this pair needn't be a known or workable etch. A star marks what is bound to the surface. Each gas is the one written molecule, though some would condense or form dimers, as those of Al and Ga do strongly. Plane-wave PAW DFT on slabs in the DFT code, with no zero-point terms. A learned potential proposed the structures, r²SCAN+rVV10 converged them, and any other method is a single point on those. This sort missed our check against the temperatures at which chlorosilanes begin to exchange Cl for F on fluoride powders, which tests only an order. Over 14 cases, the path's highest point over the free reagent in r²SCAN+rVV10 put 16 of 22 like pairs (73%) in the measured order, where the mark was 75% and chance gives 50%. No other reagent or sort of surface was tested. Si(CH₃)₄, which doesn't react, lay above SiCl₄ on 5 of the 5 fluorides that have both values, where the mark was 5 of 6. No single step's measured barrier was found. RPBE has no dispersion term, so can put a state that dispersion binds, as it does a large adsorbed molecule, far too high. The methods' agreement is therefore also counted without it. A search with twice the effort and another seed led DFT to a highest saddle or a product over 0.1 eV lower in 8 of 28 repeated cases (by up to 1.19 eV), and to another sort of outcome in 3. On bare oxides alone, it found a lower one in 4 of 7. "], "members": [{"member": "Si", "note": "F* + SiCl₄ → Cl* + SiFCl₃. Si goes to a terminal F of the same Ga atom. Its own record lists a doubt. ", "HSE06-D3(BJ)": 0.53, "rev-vdW-DF2": 0.42, "RPBE": 0.73, "ωB97M-V": 0.43}, {"member": "Ti", "note": "F* + TiCl₄ → Cl* + TiFCl₃. Ti goes to a terminal F of the same Ga atom. The Ti–F bond is already made at the path's start, and its forming may have a barrier. In r²SCAN+rVV10 this path's own products lie 0.6 eV above the saddle. Its path's highest saddle is another motion's. In r²SCAN+rVV10 it is the leaving molecule's desorption (with any later settling of the surface), after the exchange, from the most strongly bound state that a separate search found, into which no path was calculated. Along the path alone it's 0.87 eV. Its own record lists a doubt.", "r²SCAN+rVV10": 1.78, "HSE06-D3(BJ)": 1.55, "rev-vdW-DF2": 1.32, "RPBE": 0.23, "ωB97M-V": 1.68}]}, {"quantity": "the adsorption energy, in eV", "methods_and_checks": ["A model of a step in thermal atomic layer etching. Materials and reagents are varied systematically, so this pair needn't be a known or workable etch. A star marks what is bound to the surface. Each gas is the one written molecule, though some would condense or form dimers, as those of Al and Ga do strongly. Plane-wave PAW DFT on slabs in the DFT code, with no zero-point terms. A learned potential proposed the structures, r²SCAN+rVV10 converged them, and any other method is a single point on those. This sort missed our check against the temperatures at which chlorosilanes begin to exchange Cl for F on fluoride powders, which tests only an order. Over 14 cases, the path's highest point over the free reagent in r²SCAN+rVV10 put 16 of 22 like pairs (73%) in the measured order, where the mark was 75% and chance gives 50%. No other reagent or sort of surface was tested. Si(CH₃)₄, which doesn't react, lay above SiCl₄ on 5 of the 5 fluorides that have both values, where the mark was 5 of 6. No single step's measured barrier was found. RPBE has no dispersion term, so can put a state that dispersion binds, as it does a large adsorbed molecule, far too high. The methods' agreement is therefore also counted without it. A search with twice the effort and another seed led DFT to a highest saddle or a product over 0.1 eV lower in 8 of 28 repeated cases (by up to 1.19 eV), and to another sort of outcome in 3. On bare oxides alone, it found a lower one in 4 of 7. "], "members": [{"member": "Si", "note": "F* + SiCl₄ → Cl* + SiFCl₃. Its own record lists a doubt.", "r²SCAN+rVV10": -0.52, "HSE06-D3(BJ)": -0.58, "rev-vdW-DF2": -0.43, "RPBE": 0.3, "ωB97M-V": -0.52}, {"member": "Ti", "note": "F* + TiCl₄ → Cl* + TiFCl₃. The gas is bound as an adduct, by its Ti to the surface's F. A ligand has all but passed to the surface. Its own record lists a doubt.", "r²SCAN+rVV10": -1.44, "HSE06-D3(BJ)": -1.26, "rev-vdW-DF2": -1.05, "RPBE": 0.23, "ωB97M-V": -1.39}], "agreement": {"margin": 0.03, "all methods but RPBE": {"on_each_member's_sign": {"agree": 2, "disagree": 0}, "on_each_pair's_order": {"agree": 1, "disagree": 0}}, "all methods": {"on_each_member's_sign": {"agree": 0, "disagree": 2}, "on_each_pair's_order": {"agree": 1, "disagree": 0}}, "HSE06-D3(BJ) against r²SCAN+rVV10": {"on_each_member's_sign": {"agree": 2, "disagree": 0}, "on_each_pair's_order": {"agree": 1, "disagree": 0}, "mean_difference": 0.06, "mean_absolute_difference_as_percent_of_the_mean_size": 12.2, "mean_absolute_difference_in_changes_between_members_as_percent_of_their_mean_size": 26.1}, "rev-vdW-DF2 against r²SCAN+rVV10": {"on_each_member's_sign": {"agree": 2, "disagree": 0}, "on_each_pair's_order": {"agree": 1, "disagree": 0}, "mean_difference": 0.24, "mean_absolute_difference_as_percent_of_the_mean_size": 24.5, "mean_absolute_difference_in_changes_between_members_as_percent_of_their_mean_size": 32.6}, "ωB97M-V against r²SCAN+rVV10": {"on_each_member's_sign": {"agree": 2, "disagree": 0}, "on_each_pair's_order": {"agree": 1, "disagree": 0}, "mean_difference": 0.025, "mean_absolute_difference_as_percent_of_the_mean_size": 2.6, "mean_absolute_difference_in_changes_between_members_as_percent_of_their_mean_size": 5.4}, "RPBE against r²SCAN+rVV10": {"on_each_member's_sign": {"agree": 0, "disagree": 2}, "on_each_pair's_order": {"agree": 1, "disagree": 0}, "mean_difference": 1.25, "mean_absolute_difference_as_percent_of_the_mean_size": 127.0, "mean_absolute_difference_in_changes_between_members_as_percent_of_their_mean_size": 92.4}}}, {"quantity": "the reaction energy, in eV", "methods_and_checks": ["A model of a step in thermal atomic layer etching. Materials and reagents are varied systematically, so this pair needn't be a known or workable etch. A star marks what is bound to the surface. Each gas is the one written molecule, though some would condense or form dimers, as those of Al and Ga do strongly. Plane-wave PAW DFT on slabs in the DFT code, with no zero-point terms. A learned potential proposed the structures, r²SCAN+rVV10 converged them, and any other method is a single point on those. This sort missed our check against the temperatures at which chlorosilanes begin to exchange Cl for F on fluoride powders, which tests only an order. Over 14 cases, the path's highest point over the free reagent in r²SCAN+rVV10 put 16 of 22 like pairs (73%) in the measured order, where the mark was 75% and chance gives 50%. No other reagent or sort of surface was tested. Si(CH₃)₄, which doesn't react, lay above SiCl₄ on 5 of the 5 fluorides that have both values, where the mark was 5 of 6. No single step's measured barrier was found. RPBE has no dispersion term, so can put a state that dispersion binds, as it does a large adsorbed molecule, far too high. The methods' agreement is therefore also counted without it. A search with twice the effort and another seed led DFT to a highest saddle or a product over 0.1 eV lower in 8 of 28 repeated cases (by up to 1.19 eV), and to another sort of outcome in 3. On bare oxides alone, it found a lower one in 4 of 7. "], "members": [{"member": "Si", "note": "F* + SiCl₄ → Cl* + SiFCl₃. Its own record lists a doubt.", "r²SCAN+rVV10": -0.9, "HSE06-D3(BJ)": -0.89, "rev-vdW-DF2": -0.86, "RPBE": -0.79, "ωB97M-V": -0.92}, {"member": "Ti", "note": "F* + TiCl₄ → Cl* + TiFCl₃. Its own record lists a doubt.", "r²SCAN+rVV10": -0.57, "HSE06-D3(BJ)": -0.6, "rev-vdW-DF2": -0.59, "RPBE": -0.58, "ωB97M-V": -0.64}], "agreement": {"margin": 0.03, "all methods but RPBE": {"on_each_member's_sign": {"agree": 2, "disagree": 0}, "on_each_pair's_order": {"agree": 1, "disagree": 0}}, "all methods": {"on_each_member's_sign": {"agree": 2, "disagree": 0}, "on_each_pair's_order": {"agree": 1, "disagree": 0}}, "HSE06-D3(BJ) against r²SCAN+rVV10": {"on_each_member's_sign": {"agree": 2, "disagree": 0}, "on_each_pair's_order": {"agree": 1, "disagree": 0}, "mean_difference": -0.01, "mean_absolute_difference_as_percent_of_the_mean_size": 2.7, "mean_absolute_difference_in_changes_between_members_as_percent_of_their_mean_size": 12.1}, "rev-vdW-DF2 against r²SCAN+rVV10": {"on_each_member's_sign": {"agree": 2, "disagree": 0}, "on_each_pair's_order": {"agree": 1, "disagree": 0}, "mean_difference": 0.01, "mean_absolute_difference_as_percent_of_the_mean_size": 4.1, "mean_absolute_difference_in_changes_between_members_as_percent_of_their_mean_size": 18.2}, "ωB97M-V against r²SCAN+rVV10": {"on_each_member's_sign": {"agree": 2, "disagree": 0}, "on_each_pair's_order": {"agree": 1, "disagree": 0}, "mean_difference": -0.045, "mean_absolute_difference_as_percent_of_the_mean_size": 6.1, "mean_absolute_difference_in_changes_between_members_as_percent_of_their_mean_size": 15.2}, "RPBE against r²SCAN+rVV10": {"on_each_member's_sign": {"agree": 2, "disagree": 0}, "on_each_pair's_order": {"agree": 1, "disagree": 0}, "mean_difference": 0.05, "mean_absolute_difference_as_percent_of_the_mean_size": 8.2, "mean_absolute_difference_in_changes_between_members_as_percent_of_their_mean_size": 36.4}}}]}